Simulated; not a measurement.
{"formula": "La2CuZnAs2O2", "space_group": "P-4m2", "property": "orbital make-up of the electronic states", "method": {"name": "r²SCAN, with Löwdin's projections of the states", "program": "our DFT code", "known_error": "In our tests on 61 crystals, our DFT code and VASP agreed within 0.05 eV on a centre and 1 point on a share nine times in ten, but another choice of orbitals often changes a share by 10 to 60% of itself, and typically moves a centre by 0.1 eV, or by 0.3 for an early metal's d and 0.7 for a metal's p."}, "notes": ["Our DFT code projects the states on free atoms' orbitals, made orthogonal by Löwdin's method, and our own script averages over energy, so counts and shares are approximate.", "A shell's centre is the mean energy of the middle 80% of its filled states, over all its element's atoms, and its marks are the means around their 10% and 90% points. Its count includes its share of the bonds, so a formally empty shell has one too.", "What a shell has below the lowest energy that is counted, as in the 2s bands of N, O and F, is left out, so its count can be short.", "In our tests against measurement (in arXiv:1505.05245 and arXiv:2007.11150), r²SCAN put the d states of Zn and Cd 1.6 to 3.2 eV too high.", "Energies are from the Fermi level, and states are counted down to −12 eV, or −17 for Zn 3d and As 4s. A shell may have gaps between its marks, so its centre is a mean and needn't be a level. Weight in a distant band can pull a mark far out, and the centre too.", "Densities of states are of both spins, and are converged to about 5%, except beside narrow peaks and in dips. Those at the Fermi level are averaged over about 0.1 eV, so beside a steep edge they take in its tail.", "The rest of the states lies in shells that aren't named, such as most elements' outer s, or in no orbital, as between the atoms. Most metals' empty p shells aren't projected on, so their neighbours' counts and shares take in part of that weight.", "The d shell of La is wide enough to take in part of the neighbours' states, so its weight in the filled states and at the Fermi level can be too high.", "The f shell of La is empty in the free atom, so its count is mixed in from other states, and its weight in the filled states and at the Fermi level depends much on the projection.", "The remaining notes are on the crystal's structure and ground state.", "r²SCAN binds monovalent Cu in oxides too weakly against divalent Cu and the metal, by about 0.1 eV for each Cu atom in our test against measurement. So it makes Cu₂O unstable against CuO and Cu, though the real one is stable."], "values": {"filled_shells": {"La 5d": {"electrons_per_atom": 1.4, "centre_eV": -3.73, "lower_mark_eV": -6.4, "upper_mark_eV": -1.5}, "La 4f": {"electrons_per_atom": 0.2, "centre_eV": -2.75, "lower_mark_eV": -4.1, "upper_mark_eV": -0.6}, "Cu 3d": {"electrons_per_atom": 9.7, "centre_eV": -2.69, "lower_mark_eV": -3.5, "upper_mark_eV": -1.3}, "Zn 3d": {"electrons_per_atom": 10.0, "centre_eV": -7.16, "lower_mark_eV": -7.3, "upper_mark_eV": -6.9}, "As 4s": {"electrons_per_atom": 1.7, "centre_eV": -10.67, "lower_mark_eV": -11.5, "upper_mark_eV": -6.2}, "As 4p": {"electrons_per_atom": 4.2, "centre_eV": -2.45, "lower_mark_eV": -5.0, "upper_mark_eV": -0.4}, "O 2p": {"electrons_per_atom": 4.7, "centre_eV": -3.48, "lower_mark_eV": -4.3, "upper_mark_eV": -2.5}}, "states_at_the_fermi_level_per_eV_per_atom": 0.26, "mean_states_per_eV_per_atom_in_ranges_from_the_fermi_level": {"−1.5 to 0 eV": 0.43, "−0.3 to 0 eV": 0.35, "0 to 0.3 eV": 0.22, "0 to 1.5 eV": 0.083}, "shares_at_the_fermi_level_percent": {"As 4p": 64, "Cu 3d": 16, "La 5d": 7, "O 2p": 4, "La 4f": 3, "Zn 3d": 1, "As 4s": 1, "the rest": 5}, "states_at_the_fermi_level_per_eV_per_atom_of_its_element": {"La 5d": 0.068, "La 4f": 0.029, "Cu 3d": 0.34, "Zn 3d": 0.024, "As 4s": 0.008, "As 4p": 0.67, "O 2p": 0.038}}, "structure": {"cell": {"a": 4.04, "c": 9.112}, "sites": [["La", "2g", 0, 0.5, 0.364], ["Cu", "1a", 0, 0, 0], ["Zn", "1b", 0.5, 0.5, 0], ["As", "2g", 0, 0.5, 0.8365], ["O", "1c", 0.5, 0.5, 0.5], ["O", "1d", 0, 0, 0.5]], "relaxed_in": "r²SCAN", "starting_structure": "a calculated one from the Open Quantum Materials Database"}, "ground_state": {"method": "r²SCAN", "program": "our DFT code", "energy_above_hull_meV_per_atom": 11, "magnetic_order": "none"}, "notes_on_the_results": {"notes": ["Within 1.5 eV of the Fermi level the density of states, per eV and atom and averaged over about 0.1 eV, is highest (0.52) at −0.90 eV. Within 1.5 eV of the Fermi level it is lowest (0.000) at +1.25 eV."]}, "run_times": {"this_property": ["Our DFT code, r²SCAN single point with density of states (8 atoms, 324 k-points, 2,048-point k-mesh for the density of states): 22 s on 16 vCPUs (AMD EPYC)."]}}